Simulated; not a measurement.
{"formula": "Cu3TaTe4", "space_group": "P-43m", "property": "orbital make-up of the electronic states", "method": {"name": "r²SCAN+rVV10, with Löwdin's projections of the states", "program": "our DFT code", "known_error": "In our tests on 61 crystals, our DFT code and VASP agreed within 0.05 eV on a centre and 1 point on a share nine times in ten, but another choice of orbitals often changes a share by 10 to 60% of itself, and typically moves a centre by 0.1 eV, or by 0.3 for an early metal's d and 0.7 for a metal's p."}, "notes": ["Our DFT code projects the states on free atoms' orbitals, made orthogonal by Löwdin's method, and our own script averages over energy, so counts and shares are approximate.", "A shell's centre is the mean energy of the middle 80% of its filled states, over all its element's atoms, and its marks are the means around their 10% and 90% points. Its count includes its share of the bonds, so a formally empty shell has one too.", "Energies are from the valence-band top, and states are counted down to −12 eV, or −17 for Ta 5d, Te 5s and Te 5p. A shell may have gaps between its marks, so its centre is a mean and needn't be a level. Weight in a distant band can pull a mark far out, and the centre too.", "The shares of the highest filled and the lowest empty state are means over any states that are degenerate with them. Those within 0.3 eV can differ, since a flatter band nearby can outweigh that state.", "The rest of the states lies in shells that aren't named, such as most elements' outer s, or in no orbital, as between the atoms. Most metals' empty p shells aren't projected on, so their neighbours' counts and shares take in part of that weight.", "These states are calculated without spin–orbit coupling, which would split Ta 5d and Te 5p.", "The remaining notes are on the crystal's structure and ground state.", "r²SCAN+rVV10 puts Cu's and Ag's filled d levels too high, so such a compound's gap is typically 0.6 to 1.1 eV too narrow, and can close."], "structure": {"cell": {"a": 5.902}, "sites": [["Cu", "3c", 0, 0.5, 0.5], ["Ta", "1b", 0.5, 0.5, 0.5], ["Te", "4e", 0.2408, 0.2408, 0.2408]], "relaxed_in": "r²SCAN+rVV10", "starting_structure": "a calculated one from the Materials Project"}, "values": {"filled_shells": {"Cu 3d": {"electrons_per_atom": 9.8, "centre_eV": -2.56, "lower_mark_eV": -3.7, "upper_mark_eV": -1.4}, "Ta 5d": {"electrons_per_atom": 4.1, "centre_eV": -2.65, "lower_mark_eV": null, "upper_mark_eV": -0.8}, "Te 5s": {"electrons_per_atom": 1.8, "centre_eV": -11.36, "lower_mark_eV": -12.1, "upper_mark_eV": -6.9}, "Te 5p": {"electrons_per_atom": 4.4, "centre_eV": -3.01, "lower_mark_eV": -5.0, "upper_mark_eV": -0.7}}, "shares_within_0.3_eV_of_the_valence_band_top_percent": {"Te 5p": 68, "Cu 3d": 26, "Ta 5d": 1, "the rest": 4}, "shares_within_0.3_eV_of_the_conduction_band_bottom_percent": {"Ta 5d": 49, "Te 5p": 28, "Cu 3d": 8, "Te 5s": 2, "the rest": 13}, "shares_of_the_highest_filled_state_percent": {"Te 5p": 71, "Cu 3d": 25, "the rest": 4}, "shares_of_the_lowest_empty_state_percent": {"Ta 5d": 51, "Te 5p": 29, "Cu 3d": 9, "Te 5s": 2, "the rest": 9}}, "ground_state": {"method": "r²SCAN+rVV10", "program": "our DFT code", "energy_above_hull_meV_per_atom": 0, "magnetic_order": "none"}, "notes_on_the_results": {"notes": ["Part of Ta 5d lies far down, among the s bands, which pull its lower mark down to −6.8 eV, so that isn't given as a value."]}, "run_times": {"this_property": ["Our DFT code, r²SCAN+rVV10 single point with density of states (8 atoms, 5×5×5 k-mesh, 10×10×10 k-mesh for the density of states): 8 s on 16 vCPUs (AMD EPYC)."]}}